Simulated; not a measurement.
{"formula": "Rh4PdPt3", "space_group": "C2/m", "property": "orbital make-up of the electronic states", "method": {"name": "r²SCAN, with Löwdin's projections of the states", "program": "our DFT code", "known_error": "In our tests on 61 crystals, our DFT code and VASP agreed within 0.05 eV on a centre and 1 point on a share nine times in ten, but another choice of orbitals often changes a share by 10 to 60% of itself, and typically moves a centre by 0.1 eV, or by 0.3 for an early metal's d and 0.7 for a metal's p."}, "notes": ["Our DFT code projects the states on free atoms' orbitals, made orthogonal by Löwdin's method, and our own script averages over energy, so counts and shares are approximate.", "A shell's centre is the mean energy of the middle 80% of its filled states, over all its element's atoms, and its marks are the means around their 10% and 90% points. Its count includes its share of the bonds, so a formally empty shell has one too.", "Energies are from the Fermi level, and states are counted down to −12 eV. A shell may have gaps between its marks, so its centre is a mean and needn't be a level. Weight in a distant band can pull a mark far out, and the centre too.", "Densities of states are of both spins, and are converged to about 5%, except beside narrow peaks and in dips. Those at the Fermi level are averaged over about 0.1 eV, so beside a steep edge they take in its tail.", "The rest of the states lies in shells that aren't named, such as most elements' outer s, or in no orbital, as between the atoms. Most metals' empty p shells aren't projected on, so their neighbours' counts and shares take in part of that weight.", "These states are calculated without spin–orbit coupling, which would split Pt 5d."], "caution": "The crystal's structure or ground state is in some doubt; see the notes after the results.", "values": {"filled_shells": {"Rh 4d": {"electrons_per_atom": 8.2, "centre_eV": -2.78, "lower_mark_eV": -5.6, "upper_mark_eV": -0.5}, "Pd 4d": {"electrons_per_atom": 9.2, "centre_eV": -3.32, "lower_mark_eV": -5.6, "upper_mark_eV": -0.9}, "Pt 5d": {"electrons_per_atom": 8.8, "centre_eV": -3.84, "lower_mark_eV": -6.0, "upper_mark_eV": -1.0}}, "states_at_the_fermi_level_per_eV_per_atom": 1.66, "mean_states_per_eV_per_atom_in_ranges_from_the_fermi_level": {"−1.5 to 0 eV": 1.32, "−0.3 to 0 eV": 1.44, "0 to 0.3 eV": 1.77, "0 to 1.5 eV": 0.82}, "shares_at_the_fermi_level_percent": {"Rh 4d": 54, "Pt 5d": 32, "Pd 4d": 10, "the rest": 3}, "states_at_the_fermi_level_per_eV_per_atom_of_its_element": {"Rh 4d": 1.8, "Pd 4d": 1.29, "Pt 5d": 1.43}}, "structure": {"cell": {"a": 8.621, "b": 3.875, "c": 7.747, "beta": 116.67}, "sites": [["Rh", "4i", 0.2496, 0, 0.3748], ["Rh", "4i", 0.25, 0, 0.8751], ["Pd", "2a", 0, 0, 0], ["Pt", "2c", 0, 0, 0.5], ["Pt", "4i", 0.4992, 0, 0.2499]], "relaxed_in": "r²SCAN", "starting_structure": "a calculated one from the Alexandria database"}, "ground_state": {"method": "r²SCAN", "program": "our DFT code", "energy_above_hull_meV_per_atom": 39, "magnetic_order": "antiferromagnetic", "kind_of_order_is_decided_in_this_method": false}, "notes_on_the_results": {"notes": ["Within 1.5 eV of the Fermi level the density of states, per eV and atom and averaged over about 0.1 eV, is highest (1.80) at +0.20 eV. Within 1.5 eV of the Fermi level it is lowest (0.23) at the upper end of that range.", "The remaining notes are on the crystal's structure and ground state.", "The magnetic order is undecided, since the lowest states are too close to rank with confidence. Only some starts reach its moments, and DFT often gives such a metal moments that the real one lacks, so this one's may not be real.", "The moments vanish in a run with spin–orbit coupling, so the magnetic order that is given may exist only without it."]}, "run_times": {"this_property": ["Our DFT code, r²SCAN single point with density of states (16 atoms, 225 k-points, 1,530-point k-mesh for the density of states, spin-polarised): 2.1 min on 16 vCPUs (AMD EPYC)."]}}